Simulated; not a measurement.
{"formula": "Ag3FeF8", "space_group": "P1", "property": "piezoelectric response", "method": {"name": "PBEsol+U (U = 5 eV on Ag and 3.5 eV on Fe), from the Berry phases and stresses of strained cells, the Born charges and the vibrations at Γ, at 0 K, in its magnetic order", "program": "dft", "known_error": "In our tests of r²SCAN on three crystals like wurtzite, d₃₃ was 2 to 20% from the measured one, and a soft crystal's coefficients, or those whose electrons' and atoms' parts largely cancel, can be much further off; none of those tests was on a magnet or was in PBEsol+U."}, "notes": ["The coefficients are the independent ones of one domain, in Voigt's notation, with x along a and y in the plane of a and b. e is for a held strain, and d for a free crystal. Both change sign in the inverted crystal.", "The remaining notes are on the crystal's structure and ground state.", "r²SCAN+U can choose the wrong magnetic order, or give one to a crystal that really has none."], "caution": "The crystal's structure or ground state is in some doubt; see the notes after the results.", "values": {"largest_longitudinal_e_C_per_m2": 0.12, "largest_longitudinal_d_pC_per_N": 5.8, "largest_shear_d_pC_per_N": 11.9, "size_of_hydrostatic_d_pC_per_N": 0.8, "largest_longitudinal_g_mV_m_per_N": 103, "largest_thickness_coupling_k2_percent": 0.6, "largest_shear_thickness_coupling_k2_percent": 1.2, "largest_clamped_film_e31f_C_per_m2": 0.16, "largest_harvesting_figure_GPa": 0.45, "e_C_per_m2": {"e11": -0.01, "e12": 0.02, "e13": -0.01, "e14": -0.01, "e15": 0.0, "e16": 0.02, "e21": 0.02, "e22": -0.11, "e23": 0.01, "e24": -0.06, "e25": 0.05, "e26": -0.02, "e31": 0.0, "e32": 0.0, "e33": 0.08, "e34": 0.02, "e35": -0.01, "e36": -0.01}, "d_pC_per_N": {"d11": -1.6, "d12": 1.5, "d13": -0.2, "d14": -1.6, "d15": 0.3, "d16": 2.6, "d21": 5.5, "d22": -5.2, "d23": 0.3, "d24": -4.7, "d25": 3.7, "d26": -1.9, "d31": -1.3, "d32": -0.3, "d33": 1.4, "d34": 1.9, "d35": -0.6, "d36": -1.7}}, "structure": {"cell": {"a": 5.53, "b": 6.031, "c": 6.608, "alpha": 88.99, "beta": 88.49, "gamma": 63.61}, "sites": [["Ag", "1a", 0, 0, 0], ["Ag", "1a", 0.003, 0.5035, 0.7451], ["Ag", "1a", 0.4952, 0.5017, 0.249], ["Fe", "1a", 0.9907, 0.0208, 0.4945], ["F", "1a", 0.1893, 0.6534, 0.4885], ["F", "1a", 0.2036, 0.6107, 0.0086], ["F", "1a", 0.2179, 0.0035, 0.2579], ["F", "1a", 0.2178, 0.0691, 0.6812], ["F", "1a", 0.7247, 0.0382, 0.3136], ["F", "1a", 0.7915, 0.3921, 0.0033], ["F", "1a", 0.7941, 0.3898, 0.4868], ["F", "1a", 0.8051, 0.9677, 0.7354]], "relaxed_in": "r²SCAN+U (U = 2.5 eV on Fe)", "starting_structure": "a calculated one from the Alexandria database"}, "ground_state": {"method": "r²SCAN+U", "program": "dft", "energy_above_hull_meV_per_atom": 71, "magnetic_order": "antiferromagnetic", "kind_of_order_is_decided_in_this_method": false}, "notes_on_the_results": {"notes": ["In r²SCAN+U the gap is under 0.3 eV, so the crystal was relaxed again in PBEsol+U, with a U of 5 eV on Ag and 3.5 eV on Fe. These results are for that crystal, and the structure that is given is the one from which it began. The new cell is 4.3% larger, and its gap on the k-mesh is 0.87 eV. Part of any difference from a crystal whose values are in another functional is then the functional's.", "Elastic constants, with the atoms free and no field: C₁₁ = 20.7, C₁₂ = 19.7, C₁₃ = 19.2, C₂₂ = 42.5, C₂₃ = 25.3, C₃₃ = 81.3, C₄₄ = 9.4, C₅₅ = 9.1 and C₆₆ = 8.5 GPa, among others.", "The longitudinal e is largest in size along (x, y, z) = (0.00, 0.98, 0.21), at −0.12 C/m². Of that, 0.00 comes from the electrons with the atoms held, and −0.12 from the atoms' shifts, to which the vibration at 394 cm⁻¹ (88% F, by kinetic energy) gives −0.12.", "A plate's most nearly longitudinal thickness vibration has a coupling k² of up to 0.6%, with the plate's normal along (x, y, z) = (0.11, 0.98, 0.17). Along it, the static permittivity with the cell held is 6.1, and the stiffness against stretching is 43 GPa. A shear thickness vibration's k² is up to 1.2%, with the normal along (x, y, z) = (−0.24, 0.96, −0.15). Its motion is along (x, y, z) = (0.32, 0.22, 0.92), with an e of 0.09 C/m² in size and a stiffness at zero field of 11.9 GPa. The static permittivity along that normal is 6.5.", "In a film that its substrate holds in the plane, the transverse coefficient e₃₁,f, which is the charge on its faces for a stretch in the plane, is up to 0.16 C/m² in size, with the film's normal along (x, y, z) = (0.00, 0.97, 0.23). With that normal, e₃₁,f is +0.16 C/m² for a stretch along (x, y, z) = (0.52, −0.20, 0.83), against +0.04 for one across that. Of the +0.16, −0.03 comes from the electrons with the atoms held, and +0.19 from the atoms' shifts, to which the vibration at 394 cm⁻¹ (88% F, by kinetic energy) gives +0.15. The harvesting figure e₃₁,f²/ε is up to 0.45 GPa, with the normal along (x, y, z) = (0.10, 0.97, 0.21), where the film's relative permittivity is 6.1.", "In size, the largest longitudinal d is 5.8 pC/N, along (x, y, z) = (0.00, 0.98, 0.21). The largest voltage coefficient g of a plate with electrodes on its faces, which is d over the free crystal's permittivity, both along its normal, is 103 mV m/N, along (x, y, z) = (0.06, 0.98, 0.19). The largest shear coefficient of any cut is 11.9 pC/N in size, with the field along (x, y, z) = (−0.52, 0.85, −0.09), and the shear in a plane that contains the field. The hydrostatic coefficient, which is the polarisation that an equal pressure on all sides gives, is 0.8 pC/N in size.", "The remaining notes are on the crystal's structure and ground state.", "The crystal's relaxation began in space group C222 with 12 atoms in the primitive cell, and didn't keep that symmetry.", "The magnetic order is undecided, since the lowest states are too close to rank with confidence.", "The crystal has moments on Ag, which has no U, and in our tests on such compounds so narrow a gap in r²SCAN+U was typically a seventh of HSE06's."]}, "run_times": {"this_property": ["PBEsol+U single point, 4 runs (24 atoms, spin-polarised): from 43 s to 59 s (both of those: 24 k-points) on 4 vCPUs (Intel Xeon), summing to 3.2 min.", "PBEsol+U single point, 2 runs (24 atoms, spin-polarised): 69 s (90 k-points) and 71 s (128 k-points) on 16 vCPUs (Intel Xeon).", "PBEsol+U search for the lowest filling of the orbitals, 2 runs (24 atoms, 8 k-points, spin-polarised, light settings): 38 s to 2.0 min each on 4 vCPUs (Intel Xeon).", "PBEsol+U relaxation (24 atoms, 60 k-points, spin-polarised, 8 steps): 2.6 min on 16 vCPUs (Intel Xeon).", "PBEsol+U single point with band energies, 2 runs (24 atoms, 90 k-points, spin-polarised): 87 s (bands at 45 k-points) and 2.3 min (bands at 188 k-points) on 16 vCPUs (Intel Xeon).", "PBEsol+U DFPT Γ-point phonons, permittivity and Born charges with their ground state (24 atoms, 60 k-points, further k-points of its own for the field's response, spin-polarised): 33 min on 16 vCPUs (Intel Xeon).", "PBEsol+U single point with Berry-phase polarisation, 13 runs (24 atoms, 280 k-points, spin-polarised): 81 s to 4.0 min each on 16 vCPUs, summing to 39 min.", "Together these used 22 vCPU-hours."]}}